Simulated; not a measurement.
{"formula": "La4Ag2N", "space_group": "P2_1/m", "property": "relaxed structure and formation energy", "method": {"name": "r²SCAN", "program": "dft", "known_error": "On alloys and other crystals with few anions or none in our tests, it missed measured formation enthalpies by 0.05 eV per atom and volumes by 1.5% on average. Its competing phases and elements may have used any of our builds. Put on one zero, their energies agreed within 0.13 meV per atom in nine of ten, but about one magnetic run in fifty ended in another state."}, "notes": ["A learned potential took the relaxation's first steps, and DFT finished it. No distortion of lower symmetry was looked for, except any that an order of spins or orbitals brings, so the crystal may be unstable against one.", "The hull is built from a list of measured and predicted phases of these elements, in the same method. Most of those were relaxed by a learned potential and then loosely by DFT, which in a few left the potential's cell as it was.", "In our tests the cohesive energies of 22 transition metals missed by 0.4 eV per atom on average, and a compound carries its elements' errors in proportion.", "The states at the Fermi level are averaged over about 0.1 eV.", "A label such as La1 counts that element's sites, in the structure's order.", "The formation energy is relative to double hcp La, fcc Ag and N₂ molecules."], "caution": "Some of these results are doubtful; see the notes after them.", "values": {"formation_energy_eV_per_atom": -0.546, "energy_above_hull_meV_per_atom": 71, "cohesive_energy_eV_per_atom": 4.3, "band_gap_eV": 0.0, "states_at_fermi_level_per_eV_per_atom": 0.75, "unenhanced_sommerfeld_coefficient_mJ_per_K2_per_mol_of_atoms": 1.78, "density_g_per_cm3": 6.15, "volume_Å3_per_atom": 30.28, "magnetic_order": "ferromagnetic", "kind_of_order_is_decided_in_this_method": false, "net_moment_μB_per_formula_unit": 0.99, "dimensions_of_bonding": 3, "is_polar": false, "nearest_neighbours_Å": {"La–N": 2.29, "La–Ag": 3.13}, "neighbours": {"La1": "1 N at 2.30 Å, 4 Ag (1 at 3.13, 1 at 3.23 and 2 at 3.88 Å) and 3 La (2 at 3.86 and 1 at 3.89 Å)", "La2": "1 N at 2.29 Å, 4 Ag (1 at 3.18, 1 at 3.29 and 2 at 3.90 Å) and 3 La (2 at 3.82 and 1 at 3.89 Å)", "La3": "1 N at 2.38 Å, 4 Ag at 3.17 to 3.25 Å and 4 La at 3.58 to 3.86 Å", "Ag1": "8 La (6 at 3.13 to 3.21 and 2 at 3.90 Å)", "Ag2": "8 La (6 at 3.23 to 3.29 and 2 at 3.88 Å)", "N": "4 La (1 at 2.29, 1 at 2.30 and 2 at 2.38 Å) [NLa₄ tetrahedron, angles 98 to 116°]"}, "lowest_mixture_of_other_formulas": [{"formula": "La3AgN", "space_group": "Pnma", "share_of_atoms": 0.714, "formation_energy_eV_per_atom": -0.757, "structure_is_by_analogy": true}, {"formula": "LaAg", "space_group": "Pnma", "share_of_atoms": 0.286, "formation_energy_eV_per_atom": -0.268, "structure_is_by_analogy": true}], "energy_above_that_mixture_meV_per_atom": 71}, "structure": {"cell": {"a": 7.309, "b": 7.349, "c": 8.234, "beta": 106.57}, "sites": [["La", "2e", 0.0847, 0.25, 0.3833], ["La", "2e", 0.0854, 0.25, 0.9109], ["La", "4f", 0.482, 0.0062, 0.2434], ["Ag", "2e", 0.7302, 0.25, 0.062], ["Ag", "2e", 0.7383, 0.25, 0.5548], ["N", "2e", 0.2587, 0.25, 0.1911]], "relaxed_in": "r²SCAN", "before_relaxation": {"source": "a calculated one from the Alexandria database", "space_group": "P2_1/m", "cell": {"a": 7.228, "b": 7.382, "c": 8.373, "beta": 106.57}, "sites": [["La", "2e", 0.0762, 0.25, 0.3753], ["La", "2e", 0.0899, 0.25, 0.9154], ["La", "4f", 0.4869, 0.0088, 0.2464], ["Ag", "2e", 0.7232, 0.25, 0.0523], ["Ag", "2e", 0.7424, 0.25, 0.5626], ["N", "2e", 0.2599, 0.25, 0.1937]]}}, "notes_on_the_results": {"notes": ["Another structure of this formula, one from Alexandria in space group C2/m, lies 58 meV per atom below the crystal. That structure has a formation energy of −0.604 eV per atom and 27.0 Å³ per atom, and is listed with 7 atoms in its primitive cell. On its own mesh of k-points, that structure's gap is zero in r²SCAN (a full calculation may find another magnetic order).", "The magnetic order is undecided, since a rougher run with opposed spins, which are slight within the atomic spheres, ended near or below parallel spins and wasn't followed up. DFT often gives a metal weak moments that the real one lacks, so this one's may not be real."]}, "run_times": {"relaxation_and_ground_state": ["The learned potential PET-MAD, first guess at the structure, which DFT may not use (14 atoms): 20 s on 4 vCPUs (AMD EPYC).", "r²SCAN single point (14 atoms, 24 k-points, spin-polarised): 90 s on 4 vCPUs (Intel Xeon).", "r²SCAN single point, 11 runs (14 atoms): from 7 s (120 k-points, light settings) to 2.3 min (252 k-points, spin-polarised) on 16 vCPUs, summing to 11 min.", "r²SCAN relaxation, 2 runs (14 atoms, 96 k-points, 6 steps): 17 s and 3.8 min (spin-polarised) on 16 vCPUs.", "r²SCAN single point with band energies (14 atoms, 252 k-points, bands at 171 k-points, spin-polarised): 2.8 min on 16 vCPUs (Intel Xeon).", "Together these used 5.0 vCPU-hours."]}}